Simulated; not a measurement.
{"material": "amorphous Hf₀.₆Zr₀.₄O₂ on monolayer MoS₂", "family": "amorphous insulators on monolayer channels", "design": {"channel": "MoS2", "host": "Hf", "guest": "Zr", "share": 0.4, "nitrogen": 0}, "what": "one periodic stack of partly crystallised Hf₀.₆Zr₀.₄O₂ and monolayer MoS₂, with two interfaces", "formula": "Hf21Mo12Zr14H8O74S24", "method": "A stack is periodic, with one perfect trigonal prismatic sheet of 12 formula units between the two faces of a film of the insulator. The film was melted and quenched alone by the learned potential PET-MAD, with every mass set to 25 u, and four hydrogens on each face, which extra anions balance (two H₂O in an oxide). Restraints kept it within 21 Å, the anions apart, and each hydrogen on an anion near its face. That potential, with D3's dispersion, laid the sheet on the film and set the stack's height. Then r²SCAN+rVV10 relaxed its atoms for up to about eight steps at Γ, and r²SCAN at one other k-point lined up the sheet and the film's middle by the potentials at their atoms. The insulator's edges are medians over 6 cells of the glass alone, which PET-MAD quenched and r²SCAN relaxed. They are from PBE0 with 1/ε∞ of exact exchange, in one snapshot of PET-MAD's zero-point and 300 K vibrations. The sheet is cut from the 2H crystal, as r²SCAN+rVV10 relaxes that. Its edges are the free sheet's in HSE06, each moved as spin–orbit coupling moves r²SCAN's. The code is our DFT code, but for the crystal, the spin–orbit shifts and the glass's ε∞, which are VASP's.", "check_against_measurements": {"summary": "This method failed its check, against 20 barriers for holes by photoemission on MoS₂ and WS₂ of one or more layers. A change of insulator was 1.31 eV off (root mean square), where 0.5 was allowed and predicting no change gives 1.28. The values were 1.0 eV off, and the worst, one each of TiO₂ and ZnO, 2.5 eV. Three changes of channel on silica were 0.95 eV off, against 0.57. Six conduction edges by internal photoemission were from 0.4 eV too low to 1.4 eV too high. These figures are from before hydrogen was tethered to the anions in the melt. The channel's gap, which the barrier for electrons subtracts, is unchecked, as are the density, the permittivity and the bonds.", "properties": {}}, "caveats": ["The barriers rest on the dipoles of the film's faces, which the potential and the assumed amount of hydrogen set, and the standard errors leave that out. The potential feels no long-range field, and nothing keeps a film unpolarised. So a stack's barriers are for the film's middle, between faces whose own can differ by 2 eV. An insulator that is grown on a sheet may meet it quite differently, and its screening of the sheet's gap isn't included.", "A stack has a gap if r²SCAN gives it over 0.3 eV at its one k-point. The others are averaged in, and the mean is unsound if they are the majority.", "By our own rule, a cell is partly crystallised if its cations' strongest Bragg peak is over half a perfect crystal's. Glassy ones have 0.15 to 0.4 of it, and some lie between.", "The hybrid's gaps of these glasses can miss those of real films by about 2 eV either way. Silica's is 9.9 eV against a measured 8.9 (Afanas'ev and Stesmans, 2000).", "The quick quench leaves defects in some films, such as molecules of water, or silicon with under four anions."], "against_photoemission": "This very pair wasn't compared. In the check's Hf₀.₆₄Al₀.₃₆O₁.₈₂ on multilayer MoS₂, the barrier for holes is 0.34 eV below one group's measured value. In the check's HfO₂ on multilayer MoS₂, the barrier for holes is 0.19 eV above the median of 2 series of measurements (whose values span 0.2 eV). This design may miss by another amount.", "this_stack": {"electron_barrier_ev": 2.293, "hole_barrier_ev": 1.416, "r2scan_gap_at_one_k_point_ev": 2.1}, "mean_of_all_stacks": {"electron_barrier_ev": 2.072, "hole_barrier_ev": 1.637, "percent_with_a_gap": 100.0}, "partly_crystallised": true, "strongest_bragg_peak_of_the_cations": 0.71, "closest_pair_across_without_hydrogen": {"atoms": "S–O", "angstrom": 3.1}, "hydrogens_on_no_anion": 0, "oxygens_with_two_or_more_hydrogens": 1, "quench_ps": 14.1, "structure_from_learned_potential": {"lattice_angstrom": [[11.0, 0.0, 0.0], [-5.5, 9.526, 0.0], [0.0, 0.0, 22.507]], "sites_fractional": [["Mo", 0.1596, 0.659, 0.0676], ["S", 0.826, 0.3264, 0.998], ["S", 0.8253, 0.3268, 0.1345], ["Mo", 0.3264, 0.9926, 0.0672], ["S", 0.9937, 0.66, 0.9985], ["S", 0.9932, 0.6598, 0.1366], ["Mo", 0.1591, 0.1581, 0.0661], ["S", 0.8276, 0.8266, 0.9981], ["S", 0.8266, 0.8266, 0.1366], ["Mo", 0.3261, 0.4919, 0.066], ["S", 0.9923, 0.1583, 0.9981], ["S", 0.9932, 0.1588, 0.1359], ["Mo", 0.4938, 0.8266, 0.067], ["S", 0.1596, 0.4922, 0.9983], ["S", 0.1597, 0.4914, 0.1362], ["Mo", 0.4928, 0.3251, 0.0664], ["S", 0.16, 0.9915, 0.9979], ["S", 0.1605, 0.9938, 0.1361], ["Mo", 0.6608, 0.6596, 0.0669], ["S", 0.3263, 0.3253, 0.9968], ["S", 0.3245, 0.3255, 0.1343], ["Mo", 0.8263, 0.9924, 0.0671], ["S", 0.4949, 0.6606, 0.9977], ["S", 0.4922, 0.6582, 0.1348], ["Mo", 0.6588, 0.1586, 0.0667], ["S", 0.3262, 0.8255, 0.9982], ["S", 0.3269, 0.8262, 0.1368], ["Mo", 0.8264, 0.4936, 0.0668], ["S", 0.4924, 0.1581, 0.9975], ["S", 0.4929, 0.1592, 0.1361], ["Mo", 0.9937, 0.8264, 0.0675], ["S", 0.6601, 0.4929, 0.9975], ["S", 0.6594, 0.4924, 0.1359], ["Mo", 0.9927, 0.3251, 0.0669], ["S", 0.6604, 0.9928, 0.9979], ["S", 0.6608, 0.9938, 0.1362], ["O", 0.3648, 0.3302, 0.7971], ["O", 0.462, 0.4338, 0.5781], ["O", 0.7055, 0.0448, 0.6162], ["Hf", 0.4101, 0.7488, 0.7033], ["O", 0.8486, 0.6649, 0.6674], ["Hf", 0.0396, 0.0738, 0.3225], ["O", 0.0935, 0.6349, 0.4926], ["Hf", 0.6141, 0.1904, 0.4367], ["O", 0.6912, 0.7151, 0.586], ["O", 0.2662, 0.8172, 0.3559], ["Hf", 0.5121, 0.3048, 0.6202], ["O", 0.0549, 0.082, 0.7549], ["O", 0.8771, 0.2769, 0.2659], ["O", 0.5188, 0.681, 0.262], ["O", 0.565, 0.8532, 0.5441], ["O", 0.949, 0.5369, 0.7379], ["O", 0.6446, 0.1522, 0.5265], ["Hf", 0.7891, 0.5808, 0.7509], ["O", 0.077, 0.9227, 0.2994], ["Hf", 0.5704, 0.8565, 0.4508], ["O", 0.9585, 0.2134, 0.3585], ["Zr", 0.2536, 0.1751, 0.4499], ["O", 0.1627, 0.9445, 0.6598], ["O", 0.8752, 0.9465, 0.6563], ["O", 0.8256, 0.9573, 0.3012], ["Hf", 0.1311, 0.2979, 0.5659], ["O", 0.9602, 0.7913, 0.759], ["O", 0.3985, 0.5843, 0.8649], ["Hf", 0.2764, 0.5023, 0.4389], ["O", 0.1703, 0.6462, 0.6703], ["Zr", 0.4034, 0.7538, 0.3024], ["Zr", 0.3719, 0.3803, 0.3227], ["Zr", 0.5089, 0.2774, 0.76], ["O", 0.7025, 0.4106, 0.4283], ["O", 0.6993, 0.7025, 0.7763], ["O", 0.8561, 0.3076, 0.4622], ["O", 0.015, 0.0345, 0.4127], ["O", 0.7659, 0.7415, 0.3973], ["O", 0.7967, 0.9354, 0.4818], ["O", 0.8037, 0.0603, 0.7723], ["O", 0.0259, 0.7442, 0.4052], ["O", 0.1489, 0.2759, 0.2731], ["O", 0.4496, 0.9354, 0.6686], ["Hf", 0.2475, 0.8212, 0.4452], ["Hf", 0.0602, 0.7537, 0.69], ["O", 0.0802, 0.5381, 0.873], ["O", 0.5415, 0.9478, 0.2793], ["O", 0.9248, 0.1666, 0.5493], ["Zr", 0.6612, 0.0719, 0.7085], ["Zr", 0.6923, 0.7422, 0.3106], ["O", 0.186, 0.1545, 0.5481], ["O", 0.6094, 0.1908, 0.6394], ["Hf", 0.9342, 0.8442, 0.4568], ["O", 0.8491, 0.2645, 0.6809], ["O", 0.6372, 0.1992, 0.348], ["Hf", 0.5083, 0.5482, 0.8072], ["O", 0.0169, 0.4312, 0.5955], ["O", 0.6176, 0.8645, 0.7169], ["O", 0.1257, 0.397, 0.765], ["O", 0.4391, 0.1999, 0.4522], ["O", 0.1716, 0.9555, 0.474], ["O", 0.1661, 0.6292, 0.2759], ["O", 0.0408, 0.7133, 0.5953], ["O", 0.4307, 0.3225, 0.2509], ["O", 0.3497, 0.7083, 0.4512], ["Zr", 0.7221, 0.0969, 0.3166], ["Zr", 0.9116, 0.1538, 0.4477], ["O", 0.4627, 0.9674, 0.45], ["Zr", 0.2364, 0.5717, 0.8194], ["Hf", 0.8542, 0.9116, 0.74], ["O", 0.3673, 0.2377, 0.6897], ["O", 0.1487, 0.3229, 0.6552], ["O", 0.094, 0.4792, 0.4065], ["O", 0.9375, 0.5174, 0.3412], ["Zr", 0.064, 0.4323, 0.3181], ["Zr", 0.6241, 0.5406, 0.4276], ["O", 0.8207, 0.6331, 0.4865], ["O", 0.1351, 0.2891, 0.4665], ["O", 0.3905, 0.1133, 0.5788], ["O", 0.5691, 0.1396, 0.7667], ["Hf", 0.1783, 0.9646, 0.5733], ["O", 0.3752, 0.669, 0.6189], ["Zr", 0.7968, 0.2685, 0.5879], ["O", 0.9545, 0.8749, 0.5484], ["O", 0.2587, 0.5038, 0.5341], ["Hf", 0.4984, 0.9995, 0.5825], ["O", 0.6377, 0.45, 0.8124], ["Zr", 0.9256, 0.5122, 0.434], ["O", 0.2951, 0.7428, 0.7754], ["Zr", 0.2045, 0.2595, 0.7324], ["O", 0.5495, 0.7794, 0.3663], ["O", 0.2889, 0.5103, 0.3412], ["O", 0.6309, 0.421, 0.6988], ["O", 0.2933, 0.8525, 0.5525], ["O", 0.2449, 0.1871, 0.3581], ["Hf", 0.1822, 0.6382, 0.5754], ["Hf", 0.487, 0.6222, 0.563], ["Hf", 0.8318, 0.6417, 0.5786], ["O", 0.7096, 0.0513, 0.4095], ["O", 0.9218, 0.2382, 0.8634], ["O", 0.7357, 0.4277, 0.5811], ["Hf", 0.0644, 0.7372, 0.317], ["O", 0.3993, 0.5725, 0.7443], ["Hf", 0.0326, 0.4309, 0.694], ["O", 0.8463, 0.6764, 0.2832], ["O", 0.5816, 0.5233, 0.3395], ["O", 0.393, 0.4047, 0.4218], ["Hf", 0.7881, 0.9351, 0.5769], ["O", 0.5308, 0.6392, 0.4753], ["H", 0.1579, 0.2758, 0.2304], ["H", 0.7943, 0.5755, 0.2881], ["H", 0.5218, 0.3502, 0.2351], ["H", 0.8466, 0.3092, 0.232], ["H", 0.966, 0.3393, 0.8688], ["H", 0.045, 0.5813, 0.8997], ["H", 0.9464, 0.2034, 0.8979], ["H", 0.8621, 0.1357, 0.8004]]}, "structure_after_r2scan": {"lattice_angstrom": [[11.0, 0.0, 0.0], [-5.5, 9.526, 0.0], [0.0, 0.0, 22.507]], "sites_fractional": [["Mo", 0.1009, 0.5255, 0.0679], ["S", 0.7663, 0.1905, 0.9981], ["S", 0.7648, 0.189, 0.137], ["Mo", 0.2666, 0.8576, 0.0678], ["S", 0.933, 0.5246, 0.999], ["S", 0.9334, 0.5244, 0.1375], ["Mo", 0.0995, 0.0236, 0.0679], ["S", 0.7657, 0.6903, 0.9989], ["S", 0.7658, 0.6913, 0.1377], ["Mo", 0.2669, 0.3573, 0.0681], ["S", 0.9334, 0.0245, 0.9986], ["S", 0.9333, 0.0245, 0.1375], ["Mo", 0.434, 0.6907, 0.0676], ["S", 0.101, 0.3585, 0.9988], ["S", 0.0993, 0.3581, 0.1366], ["Mo", 0.4329, 0.1906, 0.0682], ["S", 0.0991, 0.8567, 0.9985], ["S", 0.1, 0.8571, 0.1376], ["Mo", 0.5994, 0.5235, 0.0686], ["S", 0.2664, 0.1905, 0.9986], ["S", 0.2653, 0.1897, 0.1375], ["Mo", 0.7662, 0.8576, 0.0679], ["S", 0.4335, 0.5228, 0.9987], ["S", 0.4328, 0.5244, 0.1377], ["Mo", 0.5991, 0.0235, 0.0672], ["S", 0.268, 0.6916, 0.9984], ["S", 0.2685, 0.6919, 0.1371], ["Mo", 0.7664, 0.3571, 0.0678], ["S", 0.4323, 0.0242, 0.9983], ["S", 0.4332, 0.0236, 0.1374], ["Mo", 0.9327, 0.691, 0.0683], ["S", 0.5994, 0.3574, 0.9988], ["S", 0.6006, 0.3567, 0.1376], ["Mo", 0.933, 0.1908, 0.0678], ["S", 0.6, 0.857, 0.9979], ["S", 0.6, 0.8583, 0.1368], ["O", 0.3876, 0.3763, 0.7965], ["O", 0.4869, 0.4778, 0.5778], ["O", 0.7254, 0.0875, 0.615], ["Hf", 0.4304, 0.7923, 0.7026], ["O", 0.868, 0.7103, 0.6674], ["Hf", 0.0582, 0.117, 0.3226], ["O", 0.1135, 0.6763, 0.4923], ["Hf", 0.6304, 0.2312, 0.4368], ["O", 0.7117, 0.7588, 0.5856], ["O", 0.2849, 0.8572, 0.356], ["Hf", 0.5333, 0.3467, 0.6208], ["O", 0.0765, 0.1261, 0.7535], ["O", 0.8895, 0.3233, 0.2654], ["O", 0.5334, 0.7182, 0.2611], ["O", 0.5843, 0.8957, 0.5435], ["O", 0.9705, 0.5794, 0.7366], ["O", 0.6628, 0.1957, 0.5259], ["Hf", 0.8119, 0.6244, 0.7504], ["O", 0.0966, 0.9662, 0.3006], ["Hf", 0.5896, 0.8975, 0.4505], ["O", 0.9734, 0.2541, 0.358], ["Zr", 0.2707, 0.2174, 0.4489], ["O", 0.1818, 0.9878, 0.6584], ["O", 0.896, 0.9908, 0.6554], ["O", 0.8427, 0.9979, 0.3019], ["Hf", 0.1509, 0.341, 0.5652], ["O", 0.9843, 0.8343, 0.7586], ["O", 0.4261, 0.6318, 0.8645], ["Hf", 0.2931, 0.5442, 0.4379], ["O", 0.1927, 0.6901, 0.6696], ["Zr", 0.4198, 0.7935, 0.3021], ["Zr", 0.3915, 0.427, 0.3219], ["Zr", 0.5319, 0.3204, 0.7611], ["O", 0.7205, 0.4508, 0.4292], ["O", 0.7224, 0.7468, 0.7746], ["O", 0.8781, 0.3517, 0.464], ["O", 0.0348, 0.078, 0.4127], ["O", 0.7848, 0.7829, 0.3969], ["O", 0.8155, 0.9766, 0.4808], ["O", 0.8258, 0.1031, 0.7711], ["O", 0.0454, 0.7864, 0.4053], ["O", 0.1598, 0.32, 0.2736], ["O", 0.4704, 0.9784, 0.668], ["Hf", 0.2666, 0.8628, 0.4452], ["Hf", 0.0814, 0.7973, 0.6887], ["O", 0.1054, 0.5763, 0.8748], ["O", 0.561, 0.9878, 0.2788], ["O", 0.9448, 0.2077, 0.5486], ["Zr", 0.6841, 0.1158, 0.7071], ["Zr", 0.7092, 0.783, 0.31], ["O", 0.2073, 0.1989, 0.5468], ["O", 0.6317, 0.2341, 0.6387], ["Hf", 0.9529, 0.8862, 0.4563], ["O", 0.8724, 0.3071, 0.6793], ["O", 0.6532, 0.2388, 0.3477], ["Hf", 0.5324, 0.5934, 0.806], ["O", 0.0397, 0.4739, 0.5946], ["O", 0.6375, 0.9066, 0.7164], ["O", 0.1467, 0.4406, 0.7638], ["O", 0.4559, 0.241, 0.4513], ["O", 0.1908, 0.9977, 0.4732], ["O", 0.1826, 0.6712, 0.2755], ["O", 0.0594, 0.7533, 0.5948], ["O", 0.4362, 0.3549, 0.2496], ["O", 0.369, 0.7499, 0.4518], ["Zr", 0.7407, 0.1385, 0.3165], ["Zr", 0.9295, 0.1954, 0.4476], ["O", 0.4814, 0.0086, 0.4501], ["Zr", 0.2608, 0.6137, 0.8194], ["Hf", 0.8766, 0.9547, 0.7388], ["O", 0.3906, 0.2804, 0.6903], ["O", 0.1719, 0.3653, 0.6541], ["O", 0.1112, 0.5209, 0.4054], ["O", 0.9534, 0.5598, 0.3411], ["Zr", 0.0799, 0.4741, 0.3174], ["Zr", 0.6437, 0.5826, 0.4274], ["O", 0.8411, 0.6754, 0.4864], ["O", 0.1536, 0.3326, 0.4655], ["O", 0.4108, 0.1561, 0.579], ["O", 0.5952, 0.1842, 0.7664], ["Hf", 0.1995, 0.0089, 0.5722], ["O", 0.3967, 0.7112, 0.6185], ["Zr", 0.8182, 0.3112, 0.5867], ["O", 0.9749, 0.9191, 0.5479], ["O", 0.28, 0.5462, 0.5332], ["Hf", 0.5184, 0.0417, 0.5817], ["O", 0.6615, 0.4945, 0.8124], ["Zr", 0.9438, 0.5545, 0.4342], ["O", 0.3151, 0.7833, 0.7754], ["Zr", 0.2271, 0.3039, 0.732], ["O", 0.5662, 0.8187, 0.3657], ["O", 0.3059, 0.5537, 0.3404], ["O", 0.6523, 0.4631, 0.6993], ["O", 0.3128, 0.8945, 0.552], ["O", 0.2635, 0.2333, 0.3571], ["Hf", 0.2034, 0.6806, 0.5745], ["Hf", 0.5077, 0.6642, 0.5624], ["Hf", 0.8519, 0.6846, 0.5787], ["O", 0.7278, 0.0937, 0.4096], ["O", 0.9581, 0.2824, 0.8609], ["O", 0.7582, 0.4715, 0.5818], ["Hf", 0.0824, 0.7792, 0.3173], ["O", 0.4201, 0.6153, 0.7439], ["Hf", 0.0544, 0.4746, 0.6931], ["O", 0.8664, 0.7214, 0.2829], ["O", 0.6007, 0.565, 0.3392], ["O", 0.4118, 0.4486, 0.4208], ["Hf", 0.8082, 0.9778, 0.5762], ["O", 0.553, 0.683, 0.4749], ["H", 0.1703, 0.3199, 0.2309], ["H", 0.8133, 0.6196, 0.2852], ["H", 0.4617, 0.2828, 0.2524], ["H", 0.8461, 0.3662, 0.2429], ["H", 0.9899, 0.3807, 0.8692], ["H", 0.0534, 0.615, 0.8931], ["H", 0.8932, 0.2299, 0.8921], ["H", 0.8904, 0.1823, 0.7964]]}, "definitions": "The barrier for holes is the channel's valence edge less the insulator's, and that for electrons is the insulator's conduction edge less the channel's. By our own rule, the glass's valence edge passes over one filled level for every 20 anions, which in oxides usually puts it 0.2 to 0.7 eV under the highest, and with nitrogen can put it further. Its conduction edge passes over up to as many empty levels that are spread over fewer than ten atoms.", "run_times": ["r²SCAN and HSE06 on the channel in our DFT code, 2 runs (3 to 12 atoms): 8 to 30 s each on 16 vCPUs (AMD EPYC, Intel Xeon).", "melt, quench and vibrations of the glass with PET-MAD, 6 runs (99 atoms): 1,323 to 3,395 s each on 4 vCPUs (AMD EPYC, Intel Xeon).", "r²SCAN relaxation of the glass in our DFT code, 6 runs (99 atoms): 97 to 280 s each on 16 vCPUs (AMD EPYC, Intel Xeon).", "levels of the glass in our DFT code, once with HSE06 and twice with dielectric-dependent PBE0, 6 runs (99 atoms): 339 to 911 s each on 16 vCPUs (AMD EPYC, Intel Xeon).", "melt and quench of the film with PET-MAD, 16 runs (117 atoms): 685 to 2,008 s each on 4 vCPUs (AMD EPYC, Intel Xeon).", "relaxation of the sheet on the film with PET-MAD and D3, 16 runs (153 atoms): 316 to 652 s each on 4 vCPUs (AMD EPYC, Intel Xeon).", "r²SCAN+rVV10 relaxation of the stack in our DFT code, 16 runs (153 atoms): 73 to 204 s each on 16 vCPUs (AMD EPYC, Intel Xeon)."]}